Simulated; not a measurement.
{"formula": "Al2Si2O7", "space_group": "C2/c", "property": "point defect", "of": {"defect": "N on O's site", "site": ["O", "8f", 0.2192, 0.2685, 0.366]}, "method": {"name": "HSE06 supercell at one k-point, with the atoms held where r²SCAN left them after a search in PBEsol, and corrected for its size", "program": "VASP 6.6.1, with our DFT code for the band gap and the permittivities, and pydefect 0.10.1 for the correction", "known_error": "Only two deep acceptors' levels were checked, which were 0.06 and 0.13 eV deeper than measured."}, "notes": ["Only the nearest neighbours are listed, so longer bonds may be left out.", "The remaining notes are on the crystal's structure and ground state.", "The gap in r²SCAN is typically 20 to 30% too narrow, by our tests."], "caution": "Some of these results are doubtful; see the notes after them.", "structure": {"cell": {"a": 6.91, "b": 7.656, "c": 9.4, "beta": 111.5}, "sites": [["Al", "8f", 0.1753, 0.0743, 0.4782], ["Si", "8f", 0.2386, 0.2533, 0.7953], ["O", "4e", 0, 0.6817, 0.25], ["O", "8f", 0.1078, 0.0901, 0.1055], ["O", "8f", 0.2144, 0.4209, 0.106], ["O", "8f", 0.2192, 0.2685, 0.366]], "relaxed_in": "r²SCAN", "starting_structure": "a calculated one from the Materials Project"}, "values": {"host_band_gap_eV": 7.19, "stable_charges": [0, -1], "further_charges_may_be_stable": true, "transition_levels": [{"charges": "0/-1", "above_valence_band_eV": 2.88, "below_conduction_band_eV": 4.31}]}, "ground_state": {"method": "r²SCAN", "program": "our DFT code", "energy_above_hull_meV_per_atom": 8, "magnetic_order": "none"}, "notes_on_the_results": {"notes": ["Charges from +1 to −1 were calculated, in a supercell of 88 atoms whose images lie 9.5 Å apart. There, at one mean-value k-point, away from Γ, VASP relaxed ten defect structures with PBEsol, and then, with r²SCAN, the best at each charge that the defect held. A relaxation stops, often at its first step in the second functional, once it is predicted to gain under 4 meV more in the first or 8 meV in the second, and that gain is counted. One that runs out of steps may have up to 50 meV left. The size correction (after Kumagai and Oba) uses a static permittivity of 5.7 to 7.1 by axis. Of three sites it is on the one that is lowest at a charge of −1, by 0.01 and 0.84 eV in PBEsol. Its other charges were started only there, and on another site its levels may differ. Of the four sites that O has, only three were calculated.", "VASP then ran HSE06 on three of the defect's structures and on the perfect cell, with the atoms held. Those are the states that were stable in r²SCAN or might become so, and the hybrid hasn't tested any other charge. The valence-band top is the perfect cell's highest level, moved by r²SCAN's step from its k-point to the true top, and the gap of 7.2 eV is HSE06's by our DFT code.", "The study in r²SCAN has these doubts. At a charge of +1, but for the move of the valence-band top to HSE06's, holes are bound hardly more deeply than in the perfect crystal, if at all, and may lie on the host. So that charge isn't counted. Whether a charge more positive than 0 is stable isn't known, since that turns on an energy that this method can't give. The hybrid ran only on its structures, so a level beside a charge of +1 isn't settled here either.", "As the Fermi level rises through the gap, the defect's charge goes from 0 to −1. (0/−1) lies 2.88 eV above the valence-band top and 4.31 eV below the conduction-band bottom. No positive state was found to be stable in the gap.", "Counting from the valence-band top, the study from r²SCAN's energies, in the same gap, has (+1/0) at 0.16 eV; (0/−1) at 2.98 eV. Not all of that study's levels are settled.", "At a charge of −1, it has 1 Si at 1.64 Å and 2 Al at 1.79 to 1.84 Å, where O had 1 Si at 1.65 Å and 2 Al at 1.83 to 1.91 Å. At a charge of 0, with one unpaired electron and 82% of the atoms' spin on one N, it has 1 Si at 1.72 Å and 2 Al at 1.89 to 1.94 Å, where O had 1 Si at 1.65 Å and 2 Al at 1.83 to 1.91 Å.", "HSE06 often makes so wide a gap too narrow, by a few tenths of an eV or, in the widest, by over 2 eV, so levels may lie further from one edge or both than is given, and one just inside the true gap may be missed."]}, "run_times": {"this_property": ["Our DFT code, r²SCAN single point (22 atoms, 45 k-points): 8 s on 4 vCPUs (AMD EPYC).", "Our DFT code, HSE06 single point (22 atoms, 30 k-points): 32 s on 16 vCPUs (AMD EPYC).", "Our DFT code, r²SCAN single point with band energies (22 atoms, 108 k-points, bands at 4 k-points): 6 s on 16 vCPUs (AMD EPYC).", "Our DFT code, r²SCAN DFPT Γ-point phonons, permittivity and Born charges with their ground state (22 atoms, 45 k-points, further k-points of its own for the field's response): 4 s on one H100 GPU.", "pydefect, finite-size charge corrections, 12 runs: 2 to 3 s each on 4 vCPUs, summing to 26 s.", "Its runs, timed or not, include those on the perfect crystal, and the semilocal search for the defect's structures."]}}